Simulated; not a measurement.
{"material": "amorphous SiO₂/largely crystalline HfO₂ with an oxide layer of 50% Cs and 50% Hg", "family": "dipole layers between amorphous silica and largely crystalline hafnia", "design": {"dopant": "Hg", "codopant": "Cs", "share": 50}, "added_cations_1e14_per_cm2": {"Cs": 3.63, "Hg": 3.63}, "method": "Learned potentials made this structure. NEP89 quenched the two films, and PET-MAD relaxed them, and then, with every mass set to 25 u, melted the middle of the stack at 5000 K, held it at 3200 K for 4.5 ps, cooled it to 1400 K in 9 ps and then to 100 K, and relaxed it. r²SCAN at 500 eV (PAW, Γ point, dipole correction) then relaxed it for up to 12 steps, towards 0.12 eV/Å. Atoms tagged 0 stayed where the potentials put them, and those tagged 2 moved as one body. The undoped stacks' and crystalline oxides' values were calculated beforehand in the DFT code, with the same PAW files. A threshold shift is the vacuum step of a blank, which is the same stack with a layer of HfO₂, less this stack's.", "check_against_measurements": "This method missed its check: for six elements, differences between mean shifts were 0.32 V off, where 0.25 was allowed and predicting no change gives 0.44. That supports a large change's direction, and not its size. The other quantities are unchecked. No measured shift was compared for Cs. No measured shift was compared for Hg.", "limits": "There is no silicon channel, gate metal or fixed charge, and the layer was put at the interface by hand. The potentials have no explicit long-range electrostatics. PET-MAD's energies favour large dipoles more than r²SCAN's do, so it probably exaggerates differences between layers. The slab's free faces can set its gap. The melt's height is fixed by an assumed volume for each oxide, which the added thickness mostly repeats.", "note": "This is one small glass. Its step scatters from glass to glass by 0.6 to 1.2 V, depending on the layer, so only the mean of many is a prediction. A state's shares are as the DFT code divides it among the atoms, and another division would give other shares.", "zero_of_the_shifts": "The blank only adds HfO₂ to HfO₂, which should shift nothing, yet its vacuum step lies 0.26 ± 0.05 V from that of the stack with no layer, for an unknown cause. So the zero of these shifts is unsure by about that much, and those from the blank were mostly more negative than the measured ones.", "threshold_shift_of_all_cells_V": {"mean": -1.656, "standard_error": 0.107, "cells": 99, "mean_from_the_stack_with_no_layer": -1.392}, "r2SCAN": {"vacuum_step_hafnia_less_silica_eV": 0.25, "slab_gap_eV": 0.869, "highest_filled_state_shares": {"Si": 0.0, "O": 0.77, "Hf": 0.02, "Hg": 0.19, "Cs": 0.01}, "lowest_empty_state_shares": {"Si": 0.0, "O": 0.95, "Hf": 0.02, "Hg": 0.02, "Cs": 0.02}, "threshold_shift_V": -1.778, "largest_force_left_eV_per_angstrom": 0.478, "dopants": {"Cs": {"effective_coordination_number": 6.16, "oxygen_bond_angstrom": 3.11, "share_of_its_oxygens_on_Si": 0.43, "share_of_its_oxygens_on_Hf": 0.52}, "Hg": {"effective_coordination_number": 3.18, "oxygen_bond_angstrom": 2.441, "share_of_its_oxygens_on_Si": 0.3, "share_of_its_oxygens_on_Hf": 0.6}}, "Si_O_Si_bridges": 46, "oxygens_on_one_Si": 4, "O_O_bonds": 1}, "structure_from_the_learned_potentials": {"cell_angstrom": [10.5, 10.5, 30.0], "elements": "Si O O O O O O O O O Si O Si O O Si Si Si O O O O Si O O O O O Si O O Si O O O Si Si O O O O O O O O Si O Si O O Si Si Si O Si Si Si Si O O Si O O Si O O O Si O O Si O O O Hf Hf Hf O O Hf Hf O O O O Hf O O O Hf O O Hf O O O Hf O O Hf Hf Hf O Hf O O O O Hf O Hf O O O Hf Hf O O O O Hf O Hf O Hf O O O O Hf O O O O O O O Hf O O O O Hf Hf Hg Cs Cs O O O O O Hg Cs Hg O Cs Hg", "tags": "10111111100010110000100100100100111111000100100010111111100011001100011121121111111122221112121212122121122122222111212221212212122211211121122211111111111111", "positions_angstrom": [[6.783, 4.386, 11.58], [1.604, 3.578, 8.743], [8.957, 1.484, 9.961], [1.181, 2.382, 10.852], [7.656, 5.682, 12.077], [8.006, 9.58, 9.81], [7.363, 0.501, 11.868], [6.336, 4.6, 10.012], [5.409, 9.579, 10.756], [5.848, 6.997, 9.106], [1.526, 3.075, 7.21], [8.261, 9.441, 5.479], [8.45, 1.683, 11.504], [1.726, 1.472, 7.145], [9.824, 7.269, 11.702], [10.058, 6.434, 10.18], [8.939, 3.014, 6.125], [4.393, 4.19, 7.152], [9.164, 0.213, 7.602], [5.529, 4.785, 6.094], [3.24, 0.597, 10.48], [5.599, 0.946, 6.308], [9.341, 0.075, 5.984], [0.257, 1.184, 14.866], [7.541, 5.536, 7.663], [2.897, 3.779, 6.547], [3.564, 2.752, 11.955], [0.413, 10.182, 5.723], [8.28, 0.438, 8.923], [10.328, 9.614, 13.145], [4.138, 5.215, 8.385], [7.196, 8.347, 6.111], [10.368, 4.859, 10.323], [7.32, 8.304, 11.988], [0.782, 9.254, 10.742], [0.284, 0.688, 13.34], [1.518, 8.63, 9.406], [5.487, 4.157, 12.487], [1.435, 9.415, 7.963], [3.192, 10.084, 6.074], [8.231, 4.339, 5.422], [9.687, 1.574, 12.525], [5.116, 2.912, 7.848], [6.744, 0.899, 8.637], [8.581, 6.712, 9.657], [7.1, 5.345, 6.104], [7.702, 2.66, 7.149], [7.386, 6.855, 8.607], [3.092, 8.56, 9.815], [7.171, 6.848, 5.423], [1.24, 3.91, 10.279], [5.095, 5.631, 9.644], [2.489, 1.647, 11.498], [7.793, 3.126, 11.686], [4.088, 9.864, 9.847], [8.231, 7.088, 12.621], [7.004, 9.61, 11.094], [1.708, 10.411, 6.706], [7.702, 8.119, 7.641], [9.097, 1.572, 5.333], [3.771, 4.469, 12.067], [3.38, 5.038, 13.526], [4.488, 10.1, 8.303], [6.295, 1.896, 7.446], [0.741, 7.178, 9.346], [1.813, 0.805, 12.737], [5.653, 8.899, 6.129], [4.717, 10.113, 6.694], [10.487, 3.394, 6.636], [2.239, 4.716, 11.213], [0.503, 8.499, 12.179], [4.328, 5.774, 11.029], [4.692, 5.99, 24.666], [1.159, 5.998, 20.937], [5.216, 6.001, 19.088], [6.13, 9.493, 23.14], [10.344, 2.472, 19.441], [6.451, 7.839, 19.038], [5.317, 9.824, 17.072], [7.756, 0.739, 20.535], [2.57, 7.698, 20.451], [1.149, 4.204, 18.999], [6.438, 4.097, 19.071], [6.394, 5.993, 20.907], [2.25, 5.992, 24.615], [0.88, 2.492, 23.134], [9.942, 9.492, 24.666], [5.016, 0.743, 22.848], [3.681, 5.982, 20.617], [5.107, 2.491, 19.46], [8.91, 9.526, 20.921], [10.264, 7.742, 22.852], [5.136, 9.5, 19.247], [5.017, 7.741, 22.853], [3.651, 9.488, 20.689], [10.266, 4.243, 22.85], [10.347, 9.51, 19.511], [2.25, 2.492, 24.608], [5.855, 5.919, 17.132], [8.796, 4.24, 24.243], [6.133, 2.492, 23.145], [7.792, 4.23, 20.519], [9.942, 5.991, 24.666], [7.776, 7.763, 20.522], [3.955, 7.764, 18.855], [5.016, 4.24, 22.852], [2.292, 0.739, 22.653], [9.902, 6.005, 17.152], [0.881, 5.992, 23.14], [2.25, 9.495, 24.613], [3.544, 4.239, 24.241], [7.501, 2.494, 24.622], [7.544, 4.237, 22.659], [6.404, 0.805, 19.046], [2.547, 4.29, 20.46], [10.333, 5.996, 19.146], [7.544, 0.747, 22.659], [8.91, 2.452, 20.867], [7.543, 7.741, 22.658], [4.691, 9.491, 24.664], [3.544, 0.74, 24.238], [9.196, 0.718, 18.983], [6.13, 5.99, 23.142], [9.166, 7.923, 18.985], [3.545, 7.74, 24.242], [7.5, 9.495, 24.613], [6.371, 9.525, 20.98], [2.294, 4.243, 22.654], [1.153, 9.506, 21.037], [8.795, 7.741, 24.242], [9.944, 2.49, 24.663], [10.264, 0.741, 22.848], [9.182, 4.098, 18.997], [3.961, 4.159, 18.878], [4.691, 2.489, 24.667], [6.38, 2.464, 21.055], [3.643, 2.514, 20.85], [2.552, 0.744, 20.501], [7.501, 5.993, 24.615], [1.159, 0.711, 19.019], [8.903, 6.003, 20.617], [2.293, 7.741, 22.658], [0.881, 9.492, 23.138], [8.796, 0.741, 24.243], [0.364, 3.387, 14.61], [8.147, 9.433, 16.005], [5.02, 3.664, 15.489], [1.124, 2.473, 20.997], [5.1, 9.118, 15.96], [1.644, 7.668, 12.882], [8.528, 7.228, 14.13], [3.917, 0.824, 18.938], [1.202, 5.686, 13.722], [2.29, 9.652, 16.558], [1.901, 5.63, 16.575], [1.157, 7.826, 19.0], [4.58, 7.667, 13.489], [7.877, 5.954, 17.021]]}, "structure_after_r2SCAN": {"cell_angstrom": [10.5, 10.5, 30.0], "elements": "Si O O O O O O O O O Si O Si O O Si Si Si O O O O Si O O O O O Si O O Si O O O Si Si O O O O O O O O Si O Si O O Si Si Si O Si Si Si Si O O Si O O Si O O O Si O O Si O O O Hf Hf Hf O O Hf Hf O O O O Hf O O O Hf O O Hf O O O Hf O O Hf Hf Hf O Hf O O O O Hf O Hf O O O Hf Hf O O O O Hf O Hf O Hf O O O O Hf O O O O O O O Hf O O O O Hf Hf Hg Cs Cs O O O O O Hg Cs Hg O Cs Hg", "tags": "10111111100010110000100100100100111111000100100010111111100011001100011121121111111122221112121212122121122122222111212221212212122211211121122211111111111111", "positions_angstrom": [[6.775, 4.39, 11.566], [1.604, 3.578, 8.743], [8.954, 1.491, 9.954], [1.181, 2.38, 10.838], [7.654, 5.685, 12.061], [8.018, 9.579, 9.8], [7.382, 0.499, 11.866], [6.328, 4.603, 9.999], [5.421, 9.584, 10.746], [5.848, 6.997, 9.106], [1.526, 3.075, 7.21], [8.261, 9.441, 5.479], [8.456, 1.695, 11.499], [1.726, 1.472, 7.145], [9.83, 7.261, 11.682], [10.066, 6.428, 10.166], [8.939, 3.014, 6.125], [4.393, 4.19, 7.152], [9.164, 0.213, 7.602], [5.529, 4.785, 6.094], [3.258, 0.609, 10.456], [5.599, 0.946, 6.308], [9.341, 0.075, 5.984], [0.317, 1.153, 14.822], [7.541, 5.536, 7.663], [2.897, 3.779, 6.547], [3.564, 2.764, 11.933], [0.413, 10.182, 5.723], [8.28, 0.438, 8.923], [10.289, 9.65, 13.069], [4.138, 5.215, 8.385], [7.196, 8.347, 6.111], [10.358, 4.852, 10.304], [7.326, 8.294, 11.949], [0.781, 9.249, 10.719], [0.304, 0.706, 13.289], [1.525, 8.622, 9.398], [5.473, 4.183, 12.464], [1.435, 9.415, 7.963], [3.192, 10.084, 6.074], [8.231, 4.339, 5.422], [9.697, 1.616, 12.515], [5.116, 2.912, 7.848], [6.744, 0.899, 8.637], [8.589, 6.715, 9.644], [7.1, 5.345, 6.104], [7.702, 2.66, 7.149], [7.386, 6.855, 8.607], [3.099, 8.558, 9.819], [7.171, 6.848, 5.423], [1.231, 3.91, 10.276], [5.09, 5.636, 9.642], [2.5, 1.656, 11.467], [7.773, 3.125, 11.679], [4.095, 9.863, 9.843], [8.248, 7.091, 12.581], [7.018, 9.615, 11.081], [1.708, 10.411, 6.706], [7.702, 8.119, 7.641], [9.097, 1.572, 5.333], [3.736, 4.482, 12.056], [3.356, 5.058, 13.509], [4.488, 10.1, 8.303], [6.295, 1.896, 7.446], [0.754, 7.166, 9.332], [1.836, 0.784, 12.69], [5.653, 8.899, 6.129], [4.717, 10.113, 6.694], [10.487, 3.394, 6.636], [2.241, 4.721, 11.18], [0.493, 8.506, 12.161], [4.314, 5.793, 11.017], [4.94, 6.425, 24.259], [1.401, 6.439, 20.501], [5.414, 6.442, 18.859], [6.379, 9.928, 22.732], [10.578, 2.904, 19.03], [6.654, 8.217, 18.739], [5.777, 9.479, 16.7], [8.001, 1.173, 20.118], [2.761, 8.14, 20.08], [1.376, 4.633, 18.591], [6.65, 4.599, 18.599], [6.641, 6.386, 20.542], [2.498, 6.427, 24.208], [1.128, 2.928, 22.727], [10.191, 9.927, 24.259], [5.264, 1.178, 22.441], [3.923, 6.41, 20.285], [5.342, 2.916, 19.036], [9.163, 9.97, 20.516], [10.513, 8.178, 22.444], [5.368, 9.917, 18.94], [5.265, 8.176, 22.446], [3.895, 9.934, 20.329], [10.514, 4.678, 22.443], [10.582, 9.951, 19.108], [2.498, 2.928, 24.2], [6.025, 6.65, 16.695], [9.044, 4.676, 23.836], [6.382, 2.927, 22.737], [8.028, 4.661, 20.094], [10.191, 6.427, 24.259], [8.056, 8.194, 20.146], [4.164, 8.182, 18.53], [5.264, 4.676, 22.445], [2.54, 1.175, 22.245], [10.104, 6.462, 16.722], [1.13, 6.428, 22.733], [2.498, 9.931, 24.206], [3.792, 4.675, 23.833], [7.749, 2.93, 24.215], [7.792, 4.673, 22.252], [6.631, 1.2, 18.602], [2.756, 4.712, 20.066], [10.559, 6.403, 18.702], [7.792, 1.182, 22.252], [9.156, 2.889, 20.448], [7.791, 8.177, 22.251], [4.939, 9.926, 24.256], [3.792, 1.175, 23.831], [9.424, 1.151, 18.568], [6.378, 6.426, 22.735], [9.392, 8.369, 18.577], [3.793, 8.176, 23.834], [7.749, 9.93, 24.206], [6.628, 9.974, 20.577], [2.542, 4.679, 22.247], [1.404, 9.935, 20.618], [9.044, 8.177, 23.835], [10.192, 2.926, 24.256], [10.513, 1.176, 22.441], [9.402, 4.523, 18.565], [4.182, 4.62, 18.491], [4.94, 2.924, 24.259], [6.628, 2.914, 20.593], [3.895, 2.926, 20.404], [2.785, 1.174, 20.098], [7.749, 6.428, 24.208], [1.401, 1.14, 18.606], [9.148, 6.423, 20.191], [2.542, 8.177, 22.25], [1.129, 9.927, 22.731], [9.045, 1.177, 23.836], [0.42, 3.411, 14.648], [8.527, 9.776, 15.813], [5.195, 3.997, 15.407], [1.383, 2.912, 20.574], [5.469, 8.407, 16.019], [1.624, 7.71, 12.904], [8.55, 7.272, 14.083], [4.163, 1.207, 18.49], [1.225, 5.816, 14.028], [2.648, 10.215, 16.221], [2.63, 6.489, 16.468], [1.39, 8.282, 18.58], [4.517, 7.715, 13.285], [8.091, 6.496, 16.607]]}, "run_times": ["melt and quench of 2 cells with the learned potential PET-MAD, 64 runs (158 atoms): 2,548 to 8,130 s each on 4 vCPUs (AMD EPYC, Intel Xeon).", "r²SCAN relaxation, 119 runs (158 atoms): 164 to 1,508 s each on 16 vCPUs (AMD EPYC, Intel Xeon).", "HSE06 single point, 3 runs (158 atoms): 474 to 675 s each on 16 vCPUs (AMD EPYC)."]}